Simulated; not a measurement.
{"formula": "KHgSnBr5", "space_group": "C2/c", "property": "relaxed structure and formation energy", "method": {"name": "r²SCAN+rVV10", "program": "dft"}, "notes": ["A learned potential took the relaxation's first steps, and DFT finished it. No distortion of lower symmetry was looked for, except any that an order of spins or orbitals brings, so the crystal may be unstable against one.", "The values with spin–orbit coupling rest on a further run, with no atom moved. All the others leave it out.", "The hull is built from a list of measured and predicted phases of these elements, in the same method. Most of those were relaxed by a learned potential and then loosely by DFT, which in a few left the potential's cell as it was.", "A label such as Br1 counts that element's sites, in the structure's order.", "Our list of phases has no other structure of this formula, so none was compared.", "The gap of a halide in r²SCAN+rVV10 is typically 25 to 35% too narrow, by our tests."], "structure": {"cell": {"a": 9.45, "b": 12.609, "c": 10.409, "beta": 112.94}, "sites": [["K", "4e", 0, 0.3545, 0.25], ["Hg", "4e", 0, 0.6821, 0.25], ["Sn", "4a", 0, 0, 0], ["Br", "4e", 0, 0.0968, 0.25], ["Br", "8f", 0.1352, 0.212, 0.6134], ["Br", "8f", 0.1774, 0.4405, 0.9601]], "relaxed_in": "r²SCAN+rVV10", "before_relaxation": {"source": "a calculated one from the Alexandria database", "space_group": "C2/c", "cell": {"a": 9.721, "b": 12.983, "c": 10.776, "beta": 113.39}, "sites": [["K", "4e", 0, 0.343, 0.25], ["Hg", "4e", 0, 0.6803, 0.25], ["Sn", "4a", 0, 0, 0], ["Br", "4e", 0, 0.0882, 0.25], ["Br", "8f", 0.1245, 0.211, 0.6115], ["Br", "8f", 0.1773, 0.4482, 0.945]]}}, "values": {"formation_energy_eV_per_atom": -0.967, "energy_above_hull_meV_per_atom": 79, "cohesive_energy_eV_per_atom": 2.53, "band_gap_eV": 1.68, "gap_is_direct": false, "least_direct_gap_eV": 1.8, "density_g_per_cm3": 4.41, "volume_Å3_per_atom": 35.69, "magnetic_order": "none", "formation_energy_with_spin_orbit_eV_per_atom": -0.961, "band_gap_with_spin_orbit_eV": 1.66, "least_direct_gap_with_spin_orbit_eV": 1.78, "dimensions_of_bonding": 3, "is_polar": false, "nearest_neighbours_Å": {"Hg–Br": 2.62, "Sn–Br": 2.87, "K–Br": 3.25}, "neighbours": {"K": "9 Br (5 at 3.25 to 3.38 and 4 at 3.92 to 4.13 Å) and 1 Hg at 4.13 Å", "Hg": "4 Br (2 at 2.62 and 2 at 2.67 Å) [HgBr₄ tetrahedron, angles 98 to 119°]", "Sn": "6 Br (2 at 2.87, 2 at 3.00 and 2 at 3.01 Å) [SnBr₆ octahedron, angles 80 to 100°]", "Br1": "2 Sn at 2.87 Å (130° apart) and 1 K at 3.25 Å", "Br2": "1 Hg at 2.62 Å, 1 Sn at 3.00 Å and 2 K at 3.28 and 3.92 Å", "Br3": "1 Hg at 2.67 Å, 1 Sn at 3.01 Å (Hg–Br–Sn 122°) and 2 K at 3.38 and 4.13 Å"}, "lowest_mixture_of_other_formulas": [{"formula": "K2SnBr6", "space_group": "P2_1/c", "share_of_atoms": 0.562, "formation_energy_eV_per_atom": -1.362, "structure_is_from": "the Materials Project"}, {"formula": "HgBr", "space_group": "I4/mmm", "share_of_atoms": 0.25, "formation_energy_eV_per_atom": -0.492, "structure_is_from": "the Materials Project"}, {"formula": "SnBr2", "space_group": "Pnma", "share_of_atoms": 0.188, "formation_energy_eV_per_atom": -0.832, "structure_is_from": "the Materials Project"}], "energy_above_that_mixture_meV_per_atom": 79}, "notes_on_the_results": {"notes": ["Through its 4 Br, Hg shares corners with 4 Sn. Through its 6 Br, Sn shares corners with 4 Hg and 2 Sn (Sn–Br–Sn 130°). That count leaves out K.", "The formation energy is relative to bcc K, solid Hg, grey Sn and solid Br₂.", "No moments survive from a start with parallel spins.", "The band gap is indirect, from the zone-boundary point k = (0, 1, 0) to Γ. The least direct gap lies at Γ. Here k is in the reciprocal axes of the conventional cell."], "on_the_method": {"known_error": "On compounds with a large volume per atom in our tests, it missed measured formation enthalpies by 0.06 eV per atom and volumes by 1.7% on average. Its competing phases and elements may have used any of our builds. Put on one zero, their energies agreed within 0.13 meV per atom in nine of ten, but about one magnetic run in fifty ended in another state."}}, "run_times": {"relaxation_and_ground_state": ["The learned potential PET-MAD, first guess at the structure, which DFT may not use (16 atoms): 12 s on 4 vCPUs (AMD EPYC).", "r²SCAN+rVV10 single point (16 atoms, 18 k-points, spin-polarised): 8 s on 16 vCPUs (Intel Xeon).", "r²SCAN+rVV10 single point (16 atoms, 12 k-points): 16 s on 4 vCPUs (Intel Xeon).", "r²SCAN+rVV10 relaxation, 2 runs (16 atoms): 12 s (84 k-points, 2 steps) and 14 s (18 k-points, 7 steps) on 16 vCPUs (Intel Xeon).", "r²SCAN+rVV10 single point with band energies, 2 runs (16 atoms, 3×3×3 k-mesh): 12 s (bands at 55 k-points) and 12 s (bands at 28 k-points) on 16 vCPUs (Intel Xeon).", "r²SCAN+rVV10+SOC single point with band energies (16 atoms, 12 k-points, bands at 11 k-points): 15 s on 16 vCPUs (Intel Xeon).", "Together these used 21 vCPU-minutes."]}}